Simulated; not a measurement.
{"formula": "Hf12TiAl3", "space_group": "P4/mmm", "property": "Bader charges", "method": {"name": "r²SCAN, with Bader's analysis of the density", "program": "our DFT code", "known_error": "In our tests on over 100 crystals, our DFT code's and VASP's mean charges of an element differed by 0.01 e in the median, and by about 0.3 e at most, in perchlorates, where our DFT code's match a calculation with all the electrons."}, "notes": ["Sites are numbered by element in the order of the structure's list, and are given only where an element's atoms differ by 0.05 e or more.", "A Bader charge is not an oxidation state: in a salt it's usually smaller, and in an alloy it also counts how the atoms share the space.", "Our own script averages the atoms' charges, and gives any maximum of the density on a bond between two like atoms of a non-metal or metalloid to those atoms.", "Electrons between the atoms, as in an electride, count as an atom's unless the density has a maximum there.", "The values leave out spin–orbit coupling."], "structure": {"cell": {"a": 4.341, "c": 17.372}, "sites": [["Hf", "1a", 0, 0, 0], ["Hf", "1b", 0, 0, 0.5], ["Hf", "2g", 0, 0, 0.2535], ["Hf", "4i", 0, 0.5, 0.1267], ["Hf", "4i", 0, 0.5, 0.3765], ["Ti", "1c", 0.5, 0.5, 0], ["Al", "1d", 0.5, 0.5, 0.5], ["Al", "2h", 0.5, 0.5, 0.2517]], "relaxed_in": "r²SCAN", "starting_structure": "a calculated one from the Alexandria database"}, "values": {"mean_charges_e": {"Hf": 0.19, "Ti": 0.63, "Al": -0.96}, "charges_of_unlike_sites_e": {"Hf1": 0.11, "Hf2": 0.29, "Hf3": 0.23, "Hf4": 0.03, "Hf5": 0.32}, "mean_basin_volumes_Å3": {"Hf": 20.6, "Ti": 14.8, "Al": 21.8}}, "ground_state": {"method": "r²SCAN", "program": "our DFT code", "energy_above_hull_meV_per_atom": 42, "magnetic_order": "none"}, "run_times": {"this_property": ["Our DFT code, r²SCAN single point with Bader charges (16 atoms, 676 k-points): 44 s on 16 vCPUs (Intel Xeon)."]}}